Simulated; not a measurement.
{"formula": "Ca2Cu3O5", "space_group": "Immm", "property": "relaxed structure and formation energy", "method": {"name": "r²SCAN+U (U = 3 eV on Cu)", "program": "dft", "known_error": "On oxides, oxysalts and halides of mono- and divalent Cu in our tests, each left out of the fit of its elements' energies, it missed measured formation enthalpies by 0.02 eV per atom on average. Its competing phases and elements may have used one too. Put on one zero, their energies agreed within 0.13 meV per atom in nine of ten, but about one magnetic run in fifty ended in another state."}, "notes": ["A learned potential took the relaxation's first steps, and DFT finished it. No distortion of lower symmetry was looked for, except any that an order of spins or orbitals brings, so the crystal may be unstable against one.", "The hull is built from a list of measured and predicted phases of these elements, in the same method. Most of those were relaxed by a learned potential and then loosely by DFT, which in a few left the potential's cell as it was.", "The energies of the metals with a U, and of O₂, F₂ and Cl₂, each have a shift that is fitted to measured formation enthalpies.", "A label such as Cu1 counts that element's sites, in the structure's order.", "The formation energy is relative to fcc Ca, Cu's fitted energy and O₂'s fitted energy.", "Its gap is called direct or indirect in the zone of the magnetic cell, which is twice as large as the crystal's primitive cell and folds its bands.", "In our tests on ten oxides and oxychlorides of divalent Cu, the gap in r²SCAN with a U missed measured ones by 0.4 eV on average, and was from 1.0 too narrow to 0.4 too wide.", "r²SCAN+U can choose the wrong magnetic order, or give one to a crystal that really has none."], "caution": "Some of these results are doubtful; see the notes after them.", "structure": {"cell": {"a": 3.151, "b": 3.86, "c": 18.509}, "sites": [["Ca", "4i", 0, 0, 0.3966], ["Cu", "2a", 0, 0, 0], ["Cu", "4i", 0, 0, 0.2094], ["O", "2d", 0.5, 0, 0.5], ["O", "4i", 0, 0, 0.1035], ["O", "4j", 0.5, 0, 0.2902]], "relaxed_in": "r²SCAN+U (U = 3 eV on Cu)", "before_relaxation": {"source": "a calculated one from the Open Quantum Materials Database", "space_group": "Immm", "cell": {"a": 3.148, "b": 3.845, "c": 18.388}, "sites": [["Ca", "4i", 0, 0, 0.396], ["Cu", "2a", 0, 0, 0], ["Cu", "4i", 0, 0, 0.2099], ["O", "2d", 0.5, 0, 0.5], ["O", "4i", 0, 0, 0.1035], ["O", "4j", 0.5, 0, 0.291]]}}, "values": {"formation_energy_eV_per_atom": -1.765, "energy_above_hull_meV_per_atom": 52, "band_gap_eV": 1.14, "gap_is_direct": false, "least_direct_gap_eV": 1.48, "density_g_per_cm3": 5.17, "volume_Å3_per_atom": 11.26, "magnetic_order": "antiferromagnetic", "kind_of_order_is_decided_in_this_method": true, "net_moment_μB_per_formula_unit": 0.0, "dimensions_of_bonding": 3, "is_polar": false, "nearest_neighbours_Å": {"Cu–O": 1.91, "Ca–O": 2.48}, "neighbours": {"Ca": "8 O (2 at 2.48, 4 at 2.49 and 2 at 2.52 Å) [CaO₈ cube]", "Cu1": "4 O (2 at 1.91 and 2 at 1.93 Å) [CuO₄ square]", "Cu2": "5 O (2 at 1.93, 1 at 1.96 and 2 at 2.17 Å) [distorted CuO₅ trigonal bipyramid]", "O1": "2 Cu at 1.93 Å (180° apart) and 4 Ca at 2.48 Å", "O2": "2 Cu at 1.91 and 1.96 Å (180° apart) and 4 Ca at 2.49 Å", "O3": "4 Cu (2 at 1.93 and 2 at 2.17 Å, the nearest two 180° apart) and 2 Ca at 2.52 Å"}, "shortest_distances_of_other_pairs_Å": {"Cu–Cu": 2.91, "Ca–Cu": 3.14, "Ca–Ca": 3.15}, "lowest_mixture_of_other_formulas": [{"formula": "CaCu3O4", "space_group": "Pm-3n", "share_of_atoms": 0.64, "formation_energy_eV_per_atom": -1.446, "structure_is_from": "the Materials Project"}, {"formula": "Ca2CuO3", "space_group": "Immm", "share_of_atoms": 0.36, "formation_energy_eV_per_atom": -2.476, "structure_is_from": "the Materials Project"}], "energy_above_that_mixture_meV_per_atom": 52}, "notes_on_the_results": {"notes": ["Another structure of this formula, one built by analogy in space group Cmmm, lies 22 meV per atom below the crystal. That structure has a formation energy of −1.787 eV per atom and 11.8 Å³ per atom, and is listed with 10 atoms in its primitive cell. On its own mesh of k-points, that structure's gap is 1.5 eV in r²SCAN+U (a full calculation may find another magnetic order, and a gap that differs by about 1 eV).", "The relaxed crystal is itself among the listed phases, one built by analogy.", "Occupations of the d shells' natural orbitals, out of 1 for each spin, with U = 3 eV on Cu: Cu1, majority 1.00 × 3, 0.97, 0.96 and minority 1.00 × 3, 0.96, 0.47; Cu2, majority 1.00 × 3, 0.99, 0.98 and minority 1.00 × 2, 0.99 × 2, 0.39.", "The electrons with a U may settle in several states, and this is the lowest that a search found in this cell."]}, "run_times": {"relaxation_and_ground_state": ["The learned potential PET-MAD, first guess at the structure, which DFT may not use (10 atoms): 13 s on 4 vCPUs (AMD EPYC).", "r²SCAN+U single point (10 atoms, 96 k-points, spin-polarised): 26 s on 4 vCPUs (AMD EPYC).", "r²SCAN+U search for the lowest filling of the orbitals, 2 runs (spin-polarised, light settings): 9 s (20 atoms, 12 k-points) and 26 s (10 atoms, 25 k-points) on 4 vCPUs (AMD EPYC).", "r²SCAN+U single point, 12 runs: from 8 s (10 atoms, 96 k-points, spin-polarised) to 61 s (10 atoms, 160 k-points, spin-polarised, light settings) on 4 vCPUs (AMD EPYC), summing to 4.0 min.", "r²SCAN+U single point, 6 runs (20 atoms, spin-polarised): from 10 s (100 k-points, light settings) to 20 s (160 k-points) on 16 vCPUs (AMD EPYC), summing to 81 s.", "r²SCAN+U relaxation, 2 runs (spin-polarised, 6 steps): 12 s (10 atoms, 160 k-points) and 16 s (20 atoms, 48 k-points) on 16 vCPUs (AMD EPYC).", "r²SCAN+U single point with band energies, 4 runs (20 atoms, 160 k-points, spin-polarised): from 22 s (bands at 34 k-points) to 39 s (bands at 117 k-points) on 16 vCPUs (AMD EPYC), summing to 1.8 min.", "Together these used 79 vCPU-minutes."]}}